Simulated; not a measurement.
{"formula": "Ca5(PO4)3F", "space_group": "P6_3/m", "property": "the elastic constants, and the bulk, shear and Young's moduli", "method": {"name": "small strains, starting from the crystal as relaxed in optB88-vdW", "program": "VASP 6.6.1", "run_in": "optB88-vdW", "as_run": ["VASP strained the relaxed crystal, in optB88-vdW."], "in_general": "The cell is strained slightly along each independent direction, its atoms are relaxed, and the elastic constants are read from the stresses, in the ground state's own method and magnetic order. The moduli are Hill's means for a dense polycrystal at 0 K. They say how a perfect crystal gives at first, and nothing of when it yields or breaks. Our DFT code, VASP or ABINIT gives the forces and stresses, and our own scripts fit the constants to them. Outside our DFT code they also relax the atoms, and they correct VASP's stress for its cutoff."}, "notes": ["VASP strained the relaxed crystal, in optB88-vdW."], "caution": "Some of these results are doubtful; see the notes after them.", "structure": {"cell": {"a": 9.392, "c": 6.871}, "sites": [["Ca", "4f", "1/3", "2/3", 0.0007], ["Ca", "6h", 0.0048, 0.2473, 0.25], ["P", "6h", 0.3983, 0.3688, 0.25], ["O", "6h", 0.1591, 0.6739, 0.25], ["O", "6h", 0.5325, 0.1224, 0.25], ["O", "12i", 0.0859, 0.3413, 0.5685], ["F", "2a", 0, 0, 0.25]], "relaxed_in": "optB88-vdW", "starting_structure": "a measured one from the Crystallography Open Database"}, "values": {"bulk_modulus_in_GPa": null, "shear_modulus_in_GPa": null, "Young's_modulus_in_GPa": null}, "notes_on_the_results": {"notes": ["Stiffness: a strain of about 1% moves atoms by up to 0.20 Å, too far for the stresses to be taken as linear in it, so there are no reliable elastic constants. The crystal is very soft along that motion, or unstable. Atoms of the site O3 move furthest, one of them roughly along [21−1], under the strain ε₁ = −1%, ε₄ = −1.5% (x along a and y in the plane of a and b).", "A linear fit to the stresses all the same gives, in GPa, C₁₁ = 146, C₁₂ = 48.3, C₁₃ = 65.5, C₃₃ = 189, C₄₄ = 27.8 (atoms relaxed under strains of about 1%, x along a and y in the plane of a and b). Hill's mean of those gives a bulk modulus of 92.0 GPa and a shear modulus of 39.4 GPa. These numbers may be far off, and don't count as results."]}, "run_times": {"this_calculation": ["The learned potential PET-OMat, finite-difference Hessian to precondition DFT's relaxation, 4 runs (42 atoms): 12 to 20 s each on 4 vCPUs (Intel Xeon), summing to 64 s.", "VASP, optB88-vdW relaxation in a fixed cell for the elastic constants, 4 runs (42 atoms, 45 k-points): from 6.3 min (3 steps) to 75 min (16 steps) on 32 vCPUs, summing to 2.2 h.", "Together these used 72 vCPU-hours."]}}